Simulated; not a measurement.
{"formula": "AuSbO3", "space_group": "C2/m", "property": "point defect", "of": {"defect": "interstitial Au"}, "method": {"name": "r²SCAN supercell at one k-point, searched from several starting structures in PBEsol, corrected for its size, and set against HSE06's band edges", "program": "VASP 6.6.1, with our DFT code for the band edges and the permittivity, and pydefect 0.10.1 for the correction", "known_error": "This sort of defect wasn't checked systematically, but donors' levels deeper than 0.1 eV were 0.4 eV from measured ones on average, and anion vacancies' 0.6 eV; formation energies were 0.5 eV off for Schottky and Frenkel pairs, nearly all in halides, and a like calculation of neutral oxygen vacancies was 0.8 eV off; those tests had no host whose gap r²SCAN closes."}, "notes": ["Only its likeliest places were calculated, so a lower one may have been missed."], "caution": "Some of these results are doubtful; see the notes after them.", "structure": {"cell": {"a": 5.394, "b": 9.218, "c": 6.471, "beta": 105.76}, "sites": [["Au", "4g", 0, 0.1813, 0], ["Sb", "4h", 0, 0.34, 0.5], ["O", "4i", 0.4458, 0, 0.6832], ["O", "8j", 0.1294, 0.1893, 0.329]], "relaxed_in": "r²SCAN", "starting_structure": "a calculated one from the Open Quantum Materials Database"}, "values": {"stable_charges": null, "transition_levels": null, "formation_energy_with_fermi_level_at_valence_band_top_eV": null, "formation_energy_with_fermi_level_in_mid_gap_eV": null}, "ground_state": {"method": "r²SCAN", "program": "our DFT code", "energy_above_hull_meV_per_atom": 40, "magnetic_order": "none"}, "notes_on_the_results": {"notes": ["The perfect crystal gains by a distortion that a defect or a carrier set off in another calculation, so it is probably unstable at 0 K, and these numbers are for the undistorted form.", "Charges from +3 to −1 were calculated, in a supercell of 60 atoms whose images lie 9.5 Å apart. There, at one mean-value k-point, away from Γ, VASP relaxed seven defect structures with PBEsol, and then, with r²SCAN, the best at each charge that the defect held. A relaxation stops, often at its first step in the second functional, once it is predicted to gain under 4 meV more in the first or 8 meV in the second, and that gain is counted. One that runs out of steps may have up to 50 meV left. The size correction (after Kumagai and Oba) uses a static permittivity of 5.7 to 7.8 by axis, from our DFT code's perturbation theory with r²SCAN. That functional gives this crystal next to no gap, so the permittivity is a rough one, from a coarse k-mesh that avoids the points of high symmetry, and with the response to a field in HSE06.", "The band edges are HSE06's, by our DFT code, 0.5 eV apart. Aligned by the mean electrostatic potential, HSE06's valence-band top lies 0.40 eV below r²SCAN's, and its conduction-band bottom 0.11 eV above r²SCAN's, whose gap is 0.01 eV with the supercell's settings. Since its bands meet or nearly do, r²SCAN's edges needn't be the same states as HSE06's, so whatever rests on them is rough. Spin–orbit coupling is left out, and may narrow that gap by up to a few tenths of an eV. Unless it is said below, a deep level stays put while those edges move, so its depth changes by that edge's shift.", "The defect's levels aren't settled, since at every charge that was calculated some of the charge was in a band, and not on the defect.", "These further numbers aren't settled. A state at a charge of −1 isn't counted, since some of the charge is in a band. r²SCAN has only that state, and so no level. The formation energy in mid-gap is then 1.76 eV, under the conditions of growth that favour the defect most.", "The remaining notes are on the crystal's structure and ground state.", "The ground state's bands, in r²SCAN, touch or overlap only slightly, and that functional can close a real gap."]}, "run_times": {"this_property": ["Our DFT code, r²SCAN single point, 2 runs (10 atoms): 5 s (63 k-points) and 9 s (245 k-points) on 4 vCPUs.", "Our DFT code, r²SCAN single point with band energies, 5 runs (10 atoms): from 8 s (180 k-points, bands at 27 k-points) to 2.7 min (180 k-points, bands at 1,373 k-points) on 4 vCPUs, summing to 3.4 min.", "Our DFT code, HSE06 single point with band energies, 2 runs (10 atoms, 100 k-points): 52 s (bands at 4 k-points) and 2.2 min (bands at 5 k-points) on 16 vCPUs.", "Our DFT code, r²SCAN DFPT permittivity and Born charges with their ground state (10 atoms, 48 k-points): 2.4 min on 4 vCPUs (AMD EPYC 9R45).", "Our DFT code, HSE06 DFPT permittivity and Born charges with their ground state (10 atoms, 48 k-points): 12 min on 16 vCPUs (AMD EPYC).", "Our DFT code, r²SCAN DFPT Γ-point phonons with their ground state (10 atoms, 48 k-points): 20 s on 16 vCPUs (AMD EPYC).", "pydefect, finite-size charge corrections, 7 runs: 2 s each on 4 vCPUs, summing to 14 s.", "Its runs, timed or not, include those on the perfect crystal, and any on an element, but not those behind its hull of competing phases."]}}